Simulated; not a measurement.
{"formula": "Cd3ZnTe4", "space_group": "I-42m", "property": "Raman spectrum", "method": {"name": "harmonic modes at Γ, from force constants by displacements in r²SCAN+rVV10, and Born charges and Raman tensors by perturbation theory in r²SCAN, with Placzek's formula for a powder's areas at 532 nm and 300 K, off resonance", "program": "The DFT code, with our own scripts for the modes, their symmetries and their areas", "known_error": "In our tests on 40 insulators, half of 110 measured Raman lines were met within 1.4%, and nine in ten within 7%; the line of largest area was the one that is measured strongest in 8 of 10 crystals (whose spectra we took from memory), and no efficiency was set against a measured one."}, "notes": ["Strongest means of largest area. Widths aren't calculated, and a narrow line may stand taller.", "Only a few kinds of bond are examined in naming a mode's motion, so it may also stretch others.", "The values leave out spin–orbit coupling.", "The remaining notes are on the crystal's structure and ground state.", "The gap in r²SCAN+rVV10 is typically 20 to 30% too narrow, by our tests.", "With spin–orbit coupling a gap in r²SCAN+rVV10 is usually too narrow, so it needn't be nearer the real one than the gap without."], "caution": "Some of these results are doubtful; see the notes after them.", "values": {"lines_allowed_by_symmetry": 14, "strongest_line_cm-1": 50, "strongest_line_percent_of_area": 42, "strongest_line_efficiency_1e-9_per_cm_per_sr": 290, "total_efficiency_1e-9_per_cm_per_sr": 680, "lines": [{"frequency_cm-1": 36, "symmetry": "E", "area_percent_of_strongest": null, "kinetic_energy_and_motion": "Cd 53%, Te 41%"}, {"frequency_cm-1": 46, "symmetry": "B1", "area_percent_of_strongest": null, "kinetic_energy_and_motion": "Cd 66%, Te 34%"}, {"frequency_cm-1": 50, "symmetry": "B2", "area_percent_of_strongest": 100, "kinetic_energy_and_motion": "Cd 43%, Te 36%, Zn 21%"}, {"frequency_cm-1": 56, "symmetry": "E", "area_percent_of_strongest": 38, "kinetic_energy_and_motion": "Cd 44%, Te 42%"}, {"frequency_cm-1": 125, "symmetry": "A1", "area_percent_of_strongest": 22, "kinetic_energy_and_motion": "Te 100%"}, {"frequency_cm-1": 127, "symmetry": "E", "area_percent_of_strongest": 16, "kinetic_energy_and_motion": "Cd 78%; stretches Cd–Te"}, {"frequency_cm-1": 135, "symmetry": "A1", "area_percent_of_strongest": 29, "kinetic_energy_and_motion": "Te 100%"}, {"frequency_cm-1": 138, "symmetry": "B2", "area_percent_of_strongest": 6, "kinetic_energy_and_motion": "Cd 79%; stretches Cd–Te"}, {"frequency_cm-1": 144, "symmetry": "B2", "area_percent_of_strongest": 4, "kinetic_energy_and_motion": "Te 56%, Cd 41%; stretches Cd–Te"}, {"frequency_cm-1": 146, "symmetry": "E", "area_percent_of_strongest": 10, "kinetic_energy_and_motion": "Te 52%, Cd 45%; stretches Cd–Te"}, {"frequency_cm-1": 149, "symmetry": "E", "area_percent_of_strongest": "<1", "kinetic_energy_and_motion": "Te 59%, Cd 41%; stretches Cd–Te"}, {"frequency_cm-1": 162, "symmetry": "B1", "area_percent_of_strongest": "<1", "kinetic_energy_and_motion": "Te 66%, Cd 34%; stretches Cd–Te"}, {"frequency_cm-1": 170, "symmetry": "E", "area_percent_of_strongest": 8, "kinetic_energy_and_motion": "Zn 59%, Te 40%; stretches Zn–Te"}, {"frequency_cm-1": 175, "symmetry": "B2", "area_percent_of_strongest": 6, "kinetic_energy_and_motion": "Zn 61%, Te 39%; stretches Zn–Te"}], "optical_modes_by_where_symmetry_allows_them": {"Raman": "2A1 + 2B1", "Raman and infrared": "4B2 + 6E", "neither Raman nor infrared": "A2"}, "mean_electronic_permittivity": 7.6}, "structure": {"cell": {"a": 6.409, "c": 12.79}, "sites": [["Cd", "2a", 0, 0, 0], ["Cd", "4d", 0, 0.5, 0.25], ["Zn", "2b", 0, 0, 0.5], ["Te", "8i", 0.2377, 0.2377, 0.3803]], "relaxed_in": "r²SCAN+rVV10", "starting_structure": "a calculated one from the Alexandria database"}, "ground_state": {"method": "r²SCAN+rVV10", "program": "dft", "energy_above_hull_meV_per_atom": 4, "magnetic_order": "none"}, "notes_on_the_results": {"notes": ["Its lines under 50 cm⁻¹ aren't counted among the strongest, in the shares or in the efficiencies. They lie close to the laser's own line, and their areas go nearly as the inverse square of an unsure frequency. As calculated, and in percent of the strongest line above 50 cm⁻¹, those areas are 80 at 36 and under 1 at 46 cm⁻¹.", "In the vibration at 50 cm⁻¹, with the largest move of an atom taken as 0.1 Å, the first-order changes of length include −0.02 to +0.02 Å for Cd–Te (2.81 to 2.83 Å long).", "With a least direct gap of only 1.30 eV in r²SCAN+rVV10, the Raman strengths are rough, and in our test a gap of 1.2 eV gave ZnO the wrong strongest line. They grow fast as a gap narrows, so any error in the gap shows in them, and a laser of 2.33 eV that is near the real gap, or above it, gives other strengths, by resonance.", "Polar modes are given at their transverse frequencies, with only the Raman area that is scattered within about 15 cm⁻¹ of those. Their longitudinal and oblique waves scatter at other frequencies, up to 187 cm⁻¹, and are left out of the lines, the total and the shares.", "A separate calculation of its harmonic spectrum, by frozen waves, found no imaginary mode at its own wavevectors."]}, "run_times": {"this_property": ["r²SCAN+rVV10 finite-difference Γ-point phonons with their ground state (8 atoms, 5×5×5 k-mesh): 1.9 min on 16 vCPUs (Intel Xeon).", "r²SCAN DFPT permittivity and Born charges with their ground state (8 atoms, 5×5×5 k-mesh, 7×7×7 k-mesh for the density and further k-points of its own for the field's response): 1.8 min on 4 vCPUs (AMD EPYC).", "r²SCAN DFPT Raman tensors and χ⁽²⁾ with their ground state (8 atoms, 4×4×4 k-mesh, 9×9×9 k-mesh for the density and further k-points of its own for the field's response): 18 min on 16 vCPUs (AMD EPYC).", "Together these used 5.4 vCPU-hours."]}}